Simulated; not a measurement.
{"formula": "CrCoAl12", "space_group": "Amm2", "property": "relaxed structure and formation energy", "method": {"name": "r²SCAN", "program": "dft", "known_error": "On magnetic metals in our tests, it missed measured formation enthalpies by 0.08 eV per atom and volumes by 2% on average. Its competing phases and elements may have used any of our builds. Put on one zero, their energies agreed within 0.13 meV per atom in nine of ten, but about one magnetic run in fifty ended in another state."}, "notes": ["A learned potential took the relaxation's first steps, and DFT finished it. No distortion of lower symmetry was looked for, except any that an order of spins or orbitals brings, so the crystal may be unstable against one.", "The hull is built from a list of measured and predicted phases of these elements, in the same method. Most of those were relaxed by a learned potential and then loosely by DFT, which in a few left the potential's cell as it was.", "In our tests the cohesive energies of 22 transition metals missed by 0.4 eV per atom on average, and a compound carries its elements' errors in proportion.", "The states at the Fermi level are averaged over about 0.1 eV.", "A label such as Al1 counts that element's sites, in the structure's order.", "The formation energy is relative to antiferromagnetic bcc Cr, ferromagnetic fcc Co (lower in r²SCAN than its usual form) and fcc Al.", "Our list of phases has no other structure of this formula, so none was compared.", "r²SCAN puts the magnetic metals Cr, Fe and Co too low in energy beside many of their compounds, so one that has been made can seem unstable, most of all where that element is among its competing phases. In our tests, the formation energies of CoSb, Co₂P, Zr₂Co, HfCo₂, FeGe, FeSi and Cr₃Si lay about 0.1 to 0.2 eV per atom above measured ones, but those of Pt's alloys with Cr or Fe (CrPt₃, FePt, FePt₃ and Fe₃Pt) lay about as far below."], "caution": "Some of these results are doubtful; see the notes after them.", "values": {"formation_energy_eV_per_atom": -0.124, "energy_above_hull_meV_per_atom": 44, "cohesive_energy_eV_per_atom": 3.79, "band_gap_eV": 0.0, "states_at_fermi_level_per_eV_per_atom": 0.22, "unenhanced_sommerfeld_coefficient_mJ_per_K2_per_mol_of_atoms": 0.52, "density_g_per_cm3": 3.44, "volume_Å3_per_atom": 15.0, "magnetic_order": "antiferromagnetic", "kind_of_order_is_decided_in_this_method": false, "net_moment_μB_per_formula_unit": 0.0, "dimensions_of_bonding": 3, "is_polar": true, "nearest_neighbours_Å": {"Co–Al": 2.42, "Cr–Al": 2.46}, "neighbours": {"Cr": "10 Al at 2.46 to 2.62 Å", "Co": "10 Al at 2.42 to 2.61 Å", "Al1": "1 Cr at 2.46 Å and 10 Al at 2.55 to 2.95 Å", "Al2": "1 Co at 2.42 Å and 10 Al at 2.55 to 2.99 Å", "Al3": "2 Cr at 2.51 and 2.62 Å and 9 Al at 2.73 to 2.95 Å", "Al4": "2 Co at 2.53 and 2.61 Å and 9 Al at 2.74 to 2.99 Å", "Al5": "1 Co at 2.54 Å, 1 Cr at 2.57 Å and 9 Al at 2.63 to 2.92 Å"}, "lowest_mixture_of_other_formulas": [{"formula": "Co2Al9", "space_group": "P2_1/c", "share_of_atoms": 0.393, "formation_energy_eV_per_atom": -0.283, "structure_is_from": "the Materials Project"}, {"formula": "Al", "share_of_atoms": 0.321}, {"formula": "CrAl3", "space_group": "I4/mmm", "share_of_atoms": 0.286, "formation_energy_eV_per_atom": -0.201, "structure_is_from": "the Materials Project"}], "energy_above_that_mixture_meV_per_atom": 44}, "structure": {"cell": {"a": 8.711, "b": 7.475, "c": 6.448}, "sites": [["Cr", "2a", 0, 0, 0], ["Co", "2b", 0.5, 0, 0.0729], ["Al", "4c", 0.1505, 0, 0.6779], ["Al", "4c", 0.3479, 0, 0.3863], ["Al", "4d", 0, 0.1828, 0.3268], ["Al", "4e", 0.5, 0.1831, 0.7435], ["Al", "8f", 0.253, 0.1759, 0.0301]], "relaxed_in": "r²SCAN", "before_relaxation": {"source": "a calculated one, made by putting other elements into a structure from the Materials Project or the Crystallography Open Database and relaxing it with the learned potential PET-OMat", "space_group": "Amm2", "cell": {"a": 8.819, "b": 7.534, "c": 6.497}, "sites": [["Cr", "2a", 0, 0, 0], ["Co", "2b", 0.5, 0, 0.0826], ["Al", "4c", 0.1503, 0, 0.6802], ["Al", "4c", 0.3494, 0, 0.3952], ["Al", "4d", 0, 0.1848, 0.3257], ["Al", "4e", 0.5, 0.1818, 0.7503], ["Al", "8f", 0.2524, 0.175, 0.0345]]}}, "notes_on_the_results": {"notes": ["The magnetic order is undecided, since the lowest states are too close to rank with confidence. DFT often gives a metal weak moments that the real one lacks, so this one's may not be real."]}, "run_times": {"relaxation_and_ground_state": ["The learned potential PET-OMat, first guess at the structure, which DFT may not use (14 atoms): 9 s on 4 vCPUs (AMD EPYC).", "r²SCAN single point, 5 runs: from 15 s (14 atoms, 216 k-points, light settings) to 55 s (28 atoms, 120 k-points, spin-polarised, light settings) on 4 vCPUs, summing to 2.8 min.", "r²SCAN single point, 2 runs (28 atoms, spin-polarised, light settings): 15 s (120 k-points) and 25 s (96 k-points) on 16 vCPUs (AMD EPYC).", "r²SCAN single point (28 atoms, 224 k-points, spin-polarised): 5 s on one H100 GPU.", "r²SCAN relaxation, 2 runs (14 atoms, 192 k-points): 28 s (4 steps) and 44 s (5 steps) on 4 vCPUs (Intel Xeon).", "r²SCAN relaxation, 2 runs (28 atoms, 96 k-points, spin-polarised, 9 steps): 60 to 76 s each on 16 vCPUs (AMD EPYC).", "r²SCAN relaxation (28 atoms, 84 k-points, spin-polarised, 8 steps): 6 s on one H100 GPU.", "r²SCAN single point, 2 runs (14 atoms, spin-polarised, light settings): 64 s (192 k-points) and 3.7 min (240 k-points) on 4 vCPUs.", "r²SCAN single point with band energies (28 atoms, 224 k-points, bands at 189 k-points, spin-polarised): 57 s on 16 vCPUs (AMD EPYC).", "Together these used 98 vCPU-minutes and 12 s of an H100."]}}